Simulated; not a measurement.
{"formula": "Eu5V3O7S6", "space_group": "Pmmn", "property": "electric field gradients and quadrupole couplings", "method": {"name": "r²SCAN", "program": "dft", "known_error": "In our tests on 74 crystals, none a known magnet or with a U, 83 quadrupole couplings lay typically 10% from the measured ones, but small ones can be far off, and in four salts with nearly degenerate d orbitals Fe's Mössbauer splittings were mostly 1.6 to 3 times too large."}, "notes": ["The gradients are for atoms at rest. Vzz is the tensor's principal value of largest size. A coupling is the size of eQVzz/h, for the isotope's tabulated quadrupole moment Q (Stone, IAEA, INDC(NDS)-0833, 2021). A site's number counts its element's sites in the structure's order.", "Spin–orbit coupling is left out, which can move the gradients at and beside Eu. In our tests it moved some heavy elements' by next to nothing, and Bi's in Bi₂Se₃ by over half.", "The gradients are those of the magnetic state, whose order, uneven filling of the orbitals or slight distortion can give a site a gradient or an asymmetry that the structure's symmetry forbids. Where it makes a site's atoms differ, the largest is given. An NQR line leaves out the hyperfine field of that order, which would split it.", "The remaining notes are on the crystal's structure and ground state.", "r²SCAN can make the volume of a compound of divalent Eu 5% too small. It also binds trivalent Eu too weakly, by about 0.6 eV for each Eu atom beyond its usual error, in our test against measurement.", "r²SCAN can give a metal moments that are too large, or that the real one lacks, and can choose the wrong order."], "caution": "The crystal's structure or ground state is in some doubt; see the notes after the results.", "values": {"sites": {"Eu1": {"Vzz_1e21_V_per_m2": null}, "Eu2": {"Vzz_1e21_V_per_m2": null}, "Eu3": {"Vzz_1e21_V_per_m2": null}, "V1": {"Vzz_1e21_V_per_m2": -10.8, "asymmetry": 0.03, "Vzz_axis": "along b (towards a neighbouring O)", "isotope": "51V", "quadrupole_coupling_size_MHz": 13.5, "highest_NQR_line_MHz": 2.9}, "V2": {"Vzz_1e21_V_per_m2": -9.12, "asymmetry": 0.01, "Vzz_axis": "towards a neighbouring O", "isotope": "51V", "quadrupole_coupling_size_MHz": 11.5, "highest_NQR_line_MHz": 2.46}, "O1": {"Vzz_1e21_V_per_m2": -0.33, "asymmetry": 0.61, "isotope": "17O", "quadrupole_coupling_size_MHz": 0.205, "highest_NQR_line_MHz": 0.058}, "O2": {"Vzz_1e21_V_per_m2": -1.64, "asymmetry": 0.76, "isotope": "17O", "quadrupole_coupling_size_MHz": 1.01, "highest_NQR_line_MHz": 0.279}, "O3": {"Vzz_1e21_V_per_m2": -2.15, "asymmetry": 0.43, "isotope": "17O", "quadrupole_coupling_size_MHz": 1.33, "highest_NQR_line_MHz": 0.387}, "O4": {"Vzz_1e21_V_per_m2": -2.79, "asymmetry": 0.65, "isotope": "17O", "quadrupole_coupling_size_MHz": 1.73, "highest_NQR_line_MHz": 0.485}, "S1": {"Vzz_1e21_V_per_m2": -4.0, "asymmetry": 0.4, "isotope": "33S", "quadrupole_coupling_size_MHz": 6.71, "highest_NQR_line_MHz": 3.44}, "S2": {"Vzz_1e21_V_per_m2": -4.94, "asymmetry": 0.65, "isotope": "33S", "quadrupole_coupling_size_MHz": 8.28, "highest_NQR_line_MHz": 4.42}, "S3": {"Vzz_1e21_V_per_m2": -3.9, "asymmetry": 0.57, "isotope": "33S", "quadrupole_coupling_size_MHz": 6.55, "highest_NQR_line_MHz": 3.45}, "S4": {"Vzz_1e21_V_per_m2": -6.88, "asymmetry": 0.32, "isotope": "33S", "quadrupole_coupling_size_MHz": 11.5, "highest_NQR_line_MHz": 5.87}}}, "structure": {"origin_choice": 2, "cell": {"a": 3.704, "b": 17.667, "c": 10.102}, "sites": [["Eu", "2a", 0.25, 0.25, 0.229], ["Eu", "4e", 0.25, 0.0866, 0.5897], ["Eu", "4e", 0.25, 0.6374, 0.0283], ["V", "2b", 0.25, 0.75, 0.3148], ["V", "4e", 0.25, 0.0566, 0.2481], ["O", "2b", 0.25, 0.75, 0.9014], ["O", "4e", 0.25, 0.1267, 0.1161], ["O", "4e", 0.25, 0.5, 0.3948], ["O", "4e", 0.25, 0.6494, 0.2906], ["S", "2a", 0.25, 0.25, 0.5355], ["S", "2a", 0.25, 0.25, 0.8586], ["S", "4e", 0.25, 0.0144, 0.8525], ["S", "4e", 0.25, 0.6316, 0.6441]], "relaxed_in": "r²SCAN", "starting_structure": "a measured one from the Crystallography Open Database"}, "ground_state": {"method": "r²SCAN", "program": "dft", "energy_above_hull_meV_per_atom": 20, "magnetic_order": "ferromagnetic", "kind_of_order_is_decided_in_this_method": false}, "notes_on_the_results": {"notes": ["In 10²¹ V/m², Vzz comes out as +5.98 (asymmetry 0.66) at Eu1, +9.88 (asymmetry 0.15) at Eu2 and +7.61 (asymmetry 0.28) at Eu3. That isn't given as a value, since the f shell isn't half full, and this calculation can't be relied on for which of its orbitals are filled.", "By Löwdin's projections, V1's d orbitals hold 3.42 electrons, and dxy + dx²−y² − (dxz + dyz)/2 − dz² is +0.44, with z along the axis of Vzz; V2's d orbitals hold 3.40 electrons, and dxy + dx²−y² − (dxz + dyz)/2 − dz² is +0.54, with z along the axis of Vzz. These counts move charge from anions to cations, so they compare only between sites with like neighbours, and to about 0.03 electron. A positive imbalance makes Vzz more positive, but uneven p orbitals, which aren't counted, often outweigh it.", "At O1, O2, O3, O4, S1, S2, S3 and S4, a coarser mesh of k-points may change the gradient by up to a quarter, or by 0.04 × 10²¹ V/m² where it is small.", "The remaining notes are on the crystal's structure and ground state.", "Its Eu has a moment of about 6 μB, which marks it as trivalent, or nearly so. The real trivalent ion has no moment in its ground state, since its orbital moment, which is left out here, cancels its spin. r²SCAN also puts its one empty majority-spin 4f level at or just above the Fermi level, which closes any real gap or makes it far too narrow.", "The magnetic order is undecided, since the lowest states are too close to rank with confidence.", "r²SCAN puts europium's filled 4f states too high, which often closes a gap, and then makes its magnetic order unreliable. In that functional the crystal's electrons nearly fill whole bands, so the real one may well be a semiconductor."]}, "run_times": {"this_property": ["r²SCAN single point with electric field gradients, 2 runs (42 atoms, spin-polarised): 8.2 min (96 k-points) and 12 min (192 k-points) on 16 vCPUs (AMD EPYC).", "r²SCAN single point (42 atoms, 144 k-points, spin-polarised): 11 min on 16 vCPUs (AMD EPYC).", "Together these used 8.5 vCPU-hours."]}}